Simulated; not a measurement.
{"title": "The residual resistivity of TiSi2 (C54) with Ir on sites of Ti, 11.9 for each 100 of all its sites, which is 36% of its Ti sites", "composition, at.%": {"Ti": 21.4, "Si": 66.7, "Ir": 11.9}, "the perfect crystal": "TiSi2 (C54), Fddd (70)", "series": ["The residual resistivity of TiSi2 (C54) with Ir on sites of Ti", "The residual resistivity of TiSi2 (C54) with defects, about 12 for each 100 of all the crystal's sites", "The residual resistivity of silicides with Ir on sites of the other element, about 12 for each 100 of all the crystal's sites"], "method": "The Kubo–Greenwood formula, summed by our own script on the levels and velocities of plane-wave PAW DFT in VASP 6.6.1, in r²SCAN, PBEsol and LDA, all on structures that PBEsol relaxed at 400 eV on 2×2×2 k-points. Each method has one self-consistent run on each cell, on 8 other inequivalent k-points, at 400 eV, with a Gaussian smearing of 0.1 eV and the PBE PAW datasets Si, Ti_pv and Ir. The runs have no spin, and no moments were tried. A periodic cell conducts perfectly by itself, so each one's conductivity, as a mean over directions, was summed with an added scattering rate η of 0.1 to 0.5 eV (a Lorentzian's half width), and fitted to 1/(ρ + aη) + cη. The result is the cells' mean ρ, and the extrapolation is our own. The atoms are at rest, so it leaves out phonons, as well as grain boundaries, surfaces, spin–orbit coupling and localisation beyond the cell.", "structures found by": "Three supercells of different shapes each had 70 Ti and 140 Si sites. In each, 25 random Ti atoms were replaced by Ir. Each cell was shaken and relaxed on the learned potential PET-MAD, and PBEsol then relaxed its atoms and its cell. The disorder is frozen in, and wasn't annealed. We didn't calculate whether the crystal would hold so much, or would hold it in this form, so a real film may instead have other defects, clusters or a second phase.", "our tests": "We compared about 680 of our results with about 3 defects for each 100 sites, in PBEsol, with the dilute limit by another method and program, which they needn't match exactly. In hosts with ample carriers, about 530 defects with no spin gave a median of 0.99 times that limit, with four fifths between 0.78 and 1.22 times, and all between 0.3 and 2.5. Another 70 weak scatterers, whose limit is under 5 µΩ·cm, gave 0.8 to 2.3 times, and 34 that were run with spin 0.2 to 1.9. In semimetals and other hosts with few carriers, 46 gave 0.1 to 3.3 times. That leaves out the cases that we call unresolved and ten whose guests lay in another place, and no larger amount was compared. The functionals share these errors, so their spread is no bound on them.", "lab check": "This method narrowly passed its lab check on crystals. r²SCAN (or PBEsol, for three with moments) was off by a factor of 1.32 on average, where our limit for passing is 1.35, against the measured residual resistivities of 21 crystals with 2 to 26% of vacancies or solutes. It gave 0.6 to 1.3 times the measured value, but 3.5 times for one nitride whose perfect crystal is unstable. It put in the right order all ten pairs that differ only in amount, and whose measured values differ by over 20%. None had interstitials or exchanged atoms, and none was of NiAl, TiN, Ru, Mo, Rh or Ir.", "doubts": ["Some of these results are doubtful; see the notes after them."], "results": {"r²SCAN": {"the residual resistivity, in µΩ·cm": 286, "the same from each cell alone, µΩ·cm": [284, 287, 287], "the same from η of 0.2 to 0.6 eV, µΩ·cm": 281, "the same for the perfect crystal, which should give zero, µΩ·cm": 1.1, "states at the Fermi level, per eV and atom": 0.31, "the perfect crystal's states there": 0.36}, "PBEsol": {"the residual resistivity, in µΩ·cm": 275, "the same from each cell alone, µΩ·cm": [275, 275, 275], "the same from η of 0.2 to 0.6 eV, µΩ·cm": 270, "the same for the perfect crystal, which should give zero, µΩ·cm": 1.4, "states at the Fermi level, per eV and atom": 0.34, "the perfect crystal's states there": 0.39}, "LDA": {"the residual resistivity, in µΩ·cm": 274, "the same from each cell alone, µΩ·cm": [275, 273, 274], "the same from η of 0.2 to 0.6 eV, µΩ·cm": 269, "the same for the perfect crystal, which should give zero, µΩ·cm": 1.4, "states at the Fermi level, per eV and atom": 0.34, "the perfect crystal's states there": 0.4}}, "the methods' range, as % of their mean": 4, "the resistivity over the number of defects for each 100 of all the sites, µΩ·cm": {"r²SCAN": 24, "PBEsol": 23, "LDA": 23}, "each element's rough share of the states at the Fermi level within the atoms' spheres, in r²SCAN, %": {"Ti": 56, "Si": 21, "Ir": 23}, "the relaxed cells, in PBEsol": {"density, g/cm³": 6.35, "the perfect crystal's density, g/cm³": 4.18, "swelling over the perfect crystal with as many sites, % by volume (unsure by 0.5 points or more)": -1.6, "the largest principal strain of any cell against the perfect crystal, at equal volumes, % (unsure by up to 2 points)": 4.1, "rms move of the atoms from their sites, Å": 0.18, "shortest and typical distance from an atom of the first element to the nearest of the second, Å": {"Ir–Ir": [2.87, 3.54], "Ir–Ti": [2.88, 3.03], "Ir–Si": [2.35, 2.45], "Ti–Ti": [3.02, 3.15], "Ti–Si": [2.48, 2.53], "Si–Si": [2.36, 2.48]}}, "the first cell": {"vectors, Å": [[-4.528, -12.058, 4.28], [4.621, 4.123, 13.243], [-11.436, 8.129, 4.411]], "atoms, Å": [["Si", -14.68, -3.18, 10.73], ["Si", -3.49, -8.58, 6.54], ["Si", -13.69, -2.46, 13.06], ["Si", -2.29, -5.25, 8.81], ["Si", -3.41, -3.17, 6.61], ["Si", -3.34, -0.54, 6.6], ["Si", -2.26, -2.63, 8.73], ["Si", -2.24, 2.76, 8.98], ["Si", -1.03, 0.86, 6.55], ["Si", -1.07, 3.49, 6.93], ["Si", 0.08, 1.33, 8.9], ["Si", -4.51, -5.16, 13.16], ["Si", -3.43, -7.28, 11.07], ["Si", -3.4, -4.63, 10.93], ["Si", -2.19, -6.69, 13.18], ["Si", -2.28, -1.22, 13.1], ["Si", -1.1, -3.23, 10.89], ["Si", -1.09, -0.59, 10.96], ["Si", 0.06, -2.66, 13.06], ["Si", 0.03, 2.88, 13.33], ["Si", 1.16, 0.78, 11.07], ["Si", 1.2, 3.28, 11.18], ["Si", 2.27, 1.47, 13.3], ["Si", -2.17, -5.32, 17.41], ["Si", -1.04, -7.28, 15.34], ["Si", -1.05, -4.67, 15.21], ["Si", -4.45, -10.83, 4.2], ["Si", -4.48, -5.36, 4.25], ["Si", 1.24, -3.15, 15.29], ["Si", 1.22, -0.61, 15.41], ["Si", -2.27, -6.62, 4.38], ["Si", -2.3, -1.26, 4.43], ["Si", -1.14, -3.22, 2.28], ["Si", -1.04, -0.69, 2.16], ["Si", -11.38, 5.42, 8.79], ["Si", -4.53, -9.29, 8.66], ["Si", -5.62, 0.98, 6.7], ["Si", -5.4, 3.59, 6.75], ["Si", -4.52, 1.35, 8.86], ["Si", -4.61, 6.7, 8.78], ["Si", -3.18, 4.71, 6.23], ["Si", -8.09, -4.73, 10.87], ["Si", -2.28, 5.4, 8.93], ["Si", -6.87, -1.26, 13.06], ["Si", -5.72, -3.2, 10.92], ["Si", -5.71, -0.64, 10.97], ["Si", -4.56, -2.67, 13.07], ["Si", -4.56, 2.82, 13.28], ["Si", -3.37, 0.8, 11.03], ["Si", -3.37, 3.33, 11.17], ["Si", -2.33, 1.41, 13.26], ["Si", -2.23, 6.8, 13.22], ["Si", -1.13, 4.88, 11.14], ["Si", -5.66, -4.68, 15.25], ["Si", 0.05, 5.34, 13.24], ["Si", -4.53, -1.22, 17.43], ["Si", -3.35, -3.16, 15.18], ["Si", -3.34, -0.62, 15.27], ["Si", -2.2, -2.6, 17.37], ["Si", -6.82, -1.12, 4.44], ["Si", -1.09, 0.83, 15.43], ["Si", -1.07, 3.31, 15.5], ["Si", -4.64, -2.69, 4.47], ["Si", -4.66, 2.69, 4.43], ["Si", -3.39, 0.7, 2.21], ["Si", -8.01, -8.76, 6.22], ["Si", -2.3, 1.43, 4.32], ["Si", -6.83, -5.23, 8.59], ["Si", -5.64, -7.29, 6.28], ["Si", -5.66, -4.79, 6.5], ["Si", -4.69, -6.71, 8.88], ["Si", -4.55, -1.16, 8.82], ["Si", -7.86, 4.91, 6.54], ["Si", -12.47, -4.55, 10.74], ["Si", -6.75, 5.59, 8.7], ["Si", -11.53, -1.23, 13.18], ["Si", -10.53, -3.22, 10.98], ["Si", -10.32, -0.65, 10.84], ["Si", -9.16, -2.65, 13.16], ["Si", -9.12, 2.99, 13.16], ["Si", -8.01, 0.86, 11.01], ["Si", -7.99, 3.4, 11.04], ["Si", -6.86, 1.43, 13.22], ["Si", -6.85, 6.83, 13.22], ["Si", -5.7, 4.88, 11.15], ["Si", -5.64, 7.41, 11.09], ["Si", -4.52, 5.35, 13.24], ["Si", -9.07, -1.21, 17.53], ["Si", -7.95, -3.16, 15.28], ["Si", -7.98, -0.5, 15.25], ["Si", -6.81, -2.65, 17.41], ["Si", -6.76, 2.97, 17.6], ["Si", -5.71, 0.82, 15.35], ["Si", -5.66, 3.35, 15.44], ["Si", -4.48, 1.49, 17.61], ["Si", -8.96, 2.61, 4.49], ["Si", -3.34, 4.73, 15.45], ["Si", -3.41, 7.39, 15.4], ["Si", -6.86, 1.39, 4.49], ["Si", -11.37, -5.31, 8.47], ["Si", -5.61, -3.25, 19.56], ["Si", -10.19, -4.75, 6.44], ["Si", -9.06, -6.85, 8.35], ["Si", -9.14, -1.16, 8.72], ["Si", -7.91, -3.29, 6.48], ["Si", -7.97, -0.59, 6.63], ["Si", -6.83, -2.69, 8.77], ["Si", -6.78, 2.97, 8.98], ["Si", -12.56, 0.93, 10.99], ["Si", -1.09, -4.59, 6.57], ["Si", -11.43, 1.43, 13.17], ["Si", 0.07, -1.16, 8.73], ["Si", -10.27, 4.91, 10.96], ["Si", -10.29, 7.55, 11.0], ["Si", -9.08, 5.48, 13.17], ["Si", 2.35, 2.73, 8.95], ["Si", -7.93, 8.97, 11.2], ["Si", -12.45, -0.53, 15.38], ["Si", -6.8, 9.41, 13.3], ["Si", 0.1, -5.28, 13.1], ["Si", -10.15, 0.85, 15.35], ["Si", -10.23, 3.39, 15.32], ["Si", -9.1, 1.35, 17.56], ["Si", -9.16, 6.84, 17.59], ["Si", -8.0, 4.84, 15.42], ["Si", -7.88, 7.52, 15.45], ["Si", -6.63, 5.6, 17.64], ["Si", -6.82, 10.91, 17.65], ["Si", -5.68, 8.8, 15.47], ["Si", -10.22, -0.73, 19.64], ["Si", -9.12, 5.23, 4.4], ["Si", -13.77, -0.99, 8.63], ["Si", -7.89, 0.96, 19.7], ["Si", -12.55, -0.65, 6.56], ["Si", -11.49, -2.67, 8.71], ["Si", -11.4, 2.89, 8.79], ["Si", -10.27, 0.86, 6.59], ["Si", -10.25, 3.46, 6.63], ["Si", -9.14, 1.42, 8.83], ["Si", -9.03, 7.03, 8.79], ["Ti", -1.1, -5.99, 10.96], ["Ti", -2.32, -8.01, 8.86], ["Ti", -1.1, 2.09, 11.12], ["Ti", -2.2, 0.13, 8.76], ["Ti", -3.35, -5.94, 15.32], ["Ti", -1.05, -1.94, 15.22], ["Ti", -2.2, -3.94, 13.07], ["Ti", -3.4, -1.99, 2.28], ["Ti", -5.62, -10.01, 6.31], ["Ti", 2.36, 4.12, 13.28], ["Ti", -1.09, -1.89, 6.56], ["Ti", -2.32, -3.96, 4.42], ["Ti", -3.41, 6.15, 11.07], ["Ti", -5.68, -1.83, 15.24], ["Ti", -6.9, -3.97, 13.09], ["Ti", -3.36, 2.09, 15.48], ["Ti", -4.58, 0.08, 13.17], ["Ti", -2.24, 4.11, 13.31], ["Ti", -7.92, -6.02, 6.3], ["Ti", -3.25, 2.2, 6.64], ["Ti", -4.57, 0.1, 4.46], ["Ti", -3.36, -1.92, 10.93], ["Ti", -4.59, -4.0, 8.72], ["Ti", -10.2, -1.84, 15.4], ["Ti", -7.94, 2.18, 15.44], ["Ti", -6.85, 4.12, 13.27], ["Ti", -7.89, -2.07, 19.64], ["Ti", -4.52, 8.12, 13.22], ["Ti", -10.24, -1.94, 6.53], ["Ti", -4.5, 4.18, 17.61], ["Ti", -6.84, 3.98, 4.28], ["Ti", -8.1, -2.04, 10.9], ["Ti", -9.13, -3.94, 8.66], ["Ti", -5.7, 2.08, 11.08], ["Ti", -6.84, 0.17, 8.84], ["Ti", -11.39, 4.17, 13.14], ["Ti", -7.96, 10.14, 15.51], ["Ti", -9.1, 8.15, 13.27], ["Ti", -10.17, 2.15, 19.71], ["Ti", -11.36, 0.11, 17.55], ["Ti", -12.54, 2.13, 6.55], ["Ti", -10.11, 6.23, 6.61], ["Ti", -10.29, 2.16, 11.0], ["Ti", -11.46, 0.2, 8.73], ["Ti", -9.03, 4.29, 8.79], ["Ir", 0.06, 4.05, 9.17], ["Ir", 0.03, 0.12, 13.31], ["Ir", -3.36, -6.04, 6.74], ["Ir", -4.66, -7.97, 4.08], ["Ir", 1.29, 2.09, 6.74], ["Ir", -0.07, 0.17, 4.28], ["Ir", -4.53, 4.12, 9.16], ["Ir", -1.11, 6.13, 15.41], ["Ir", -4.42, -3.85, 17.27], ["Ir", -5.67, -1.77, 6.68], ["Ir", -6.8, -4.17, 4.26], ["Ir", -5.75, -5.92, 11.11], ["Ir", -6.87, -8.1, 8.26], ["Ir", -11.38, -3.78, 13.44], ["Ir", -9.3, -0.06, 12.97], ["Ir", -5.67, 6.13, 15.31], ["Ir", -6.73, 0.09, 17.65], ["Ir", -7.8, 2.3, 6.92], ["Ir", -10.11, -6.15, 10.35], ["Ir", 1.21, -1.91, 10.85], ["Ir", -8.96, 4.22, 17.65], ["Ir", -7.05, 8.27, 17.79], ["Ir", -12.71, -1.51, 10.76], ["Ir", -13.62, -4.21, 8.38], ["Ir", -8.01, 6.15, 10.98]]}, "notes_on_the_results": {"doubts": ["A cell changed its shape by 4%, which a film's surroundings might not allow."]}, "run_times": ["relaxations with the learned potential PET-MAD, and not DFT, 4 runs (210 atoms): 29 to 36 s each on 4 vCPUs (Intel Xeon).", "PBEsol relaxation, in VASP, 6 runs (210 atoms): 601 to 6,881 s each on 32 vCPUs (AMD EPYC, Intel Xeon).", "r²SCAN single point with optical matrix elements, in VASP, 6 runs (210 atoms): 2,737 to 5,814 s each on 32 vCPUs (AMD EPYC).", "PBEsol single point with optical matrix elements, in VASP, 6 runs (210 atoms): 1,250 to 2,443 s each on 32 vCPUs (AMD EPYC).", "LDA single point with optical matrix elements, in VASP, 6 runs (210 atoms): 875 to 5,384 s each on 32 vCPUs (AMD EPYC, Intel Xeon)."]}